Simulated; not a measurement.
{"formula": "YCl", "space_group": "R-3m", "property": "magnetic ground state among collinear orders", "method": {"name": "r²SCAN+rVV10", "program": "dft", "known_error": "On insulators without a U in our tests, it told rightly whether a magnet has a net moment or is an antiferromagnet in 124 of 135, missed measured ordered moments by 0.4 μB on average, and gave an order to 9 of 22 that really have none. Its competing phases and elements may have used any of our builds. Put on one zero, their energies agreed within 0.13 meV per atom in nine of ten, but about one magnetic run in fifty ended in another state."}, "notes": ["The moments are spins alone, and a site's is that within a sphere whose radius is about 0.4 of its atom's shortest bond."], "caution": "Some of these results are doubtful; see the notes after them.", "structure": {"cell": {"a": 3.7, "c": 27.837}, "sites": [["Y", "6c", 0, 0, 0.2168], ["Cl", "6c", 0, 0, 0.3873]], "relaxed_in": "r²SCAN+rVV10", "starting_structure": "a calculated one from the Materials Project"}, "values": {"magnetic_order": "antiferromagnetic", "kind_of_order_is_decided_in_this_method": true, "net_moment_μB_per_formula_unit": 0.0, "site_moments_μB": {"Y": [0.15, -0.15], "Cl": [0.01, -0.01]}, "list_of_orders": [{"order": "spins opposed in all of the Y–Y pairs at 3.51 Å and none at 6.78 Å", "energy_meV_per_magnetic_atom": -3.0}, {"order": "the ground state's order (spins opposed in all of the Y–Y pairs at 3.51 Å and all at 6.78 Å)", "energy_meV_per_magnetic_atom": -0.5}, {"order": "parallel spins", "energy_meV_per_magnetic_atom": 0}, {"order": "spins opposed in none of the Y–Y pairs at 3.51 Å and all at 6.78 Å", "energy_meV_per_magnetic_atom": 0.5}]}, "ground_state": {"method": "r²SCAN+rVV10", "program": "dft", "energy_above_hull_meV_per_atom": 40}, "notes_on_the_results": {"notes": ["By their coarse meshes of k-points, the list's energies can be several meV off.", "Spins are opposed in all of the Y–Y pairs at 3.52 Å and in none at 3.70 Å. Each spin is spread over several atoms or lies between them. The spin density's absolute value adds up to 0.71 μB per formula unit, and the moments within atomic spheres, without their signs, to 0.16. The state that counts as parallel spins has a net moment of 0.86 μB per formula unit.", "This is the lowest state found from 17 collinear starts. The list's distances and energies, per Y, are from rougher runs with fewer k-points, on the structure relaxed from parallel spins. With the two compared states relaxed and with the full k-points, this state lies 5.0 meV per Y below parallel spins. The list leaves out the starts that lost their opposed spins, or that were compared only on other k-points, and some higher states. In the list, the states at 0 and +0.5 are metals. With the full k-points, the start that is lowest in the list ends 0.3 meV per Y above this order, before either is relaxed. On the structure relaxed from parallel spins, this order lies 2.5 meV per Y below them with the full k-points, and 2.5 below them with a finer mesh."]}}